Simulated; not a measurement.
{"formula": "SrLaMgTaO6", "space_group": "Pc", "property": "point defect", "of": {"defect": "Co on Mg's site"}, "method": {"name": "r²SCAN supercell at one k-point, searched from several starting structures in PBEsol, relaxed in VASP, given its energies by single points in our DFT code, corrected for its size, and set against HSE06's band edges", "program": "VASP 6.6.1 for the supercells' structures, with our DFT code for their energies, our DFT code for the band edges and the permittivity, and pydefect 0.10.1 for the correction", "known_error": "Twenty-nine levels of Ti to Cu, nearly all in tetrahedral semiconductors, were 0.2 eV from measured ones on average, but both in gaps of over 3.5 eV were 0.8 too high; formation energies were 0.5 eV off for Schottky and Frenkel pairs, nearly all in halides, and a like calculation of neutral oxygen vacancies was 0.8 eV off. All those tests but the oxygen vacancies' had VASP's energies for the supercells, and not our DFT code's. The cells weren't relaxed again in our DFT code, which would usually change the energies only slightly. A capture's relaxation and emission peak are more sensitive to that."}, "notes": ["Charges from +3 to −1 were calculated, in a supercell of 80 atoms whose images lie 11.3 Å apart. There, at one mean-value k-point, away from Γ, VASP relaxed 25 defect structures with PBEsol, and then, with r²SCAN, the best at each charge that the defect held. A relaxation stops, often at its first step in the second functional, once it is predicted to gain under 4 meV more in the first or 8 meV in the second, and that gain is counted. One that runs out of steps may have up to 50 meV left. The size correction (after Kumagai and Oba) uses a static permittivity of 23 to 25 by axis.", "No charge more positive than +3 was calculated, though it may reach one, so a level may be missing, and the formation energy too high. Only the nearest neighbours are listed, so longer bonds may be left out. In such a compound of Ta, HSE06's gap may be too wide as well as too narrow, and the levels' depths err with it. The edges' error also passes into the formation energies of charged states, and of those with a shallow or localised carrier.", "The remaining notes are on the crystal's structure and ground state.", "In a wide-gap oxide of Ti, V, Nb, Ta, Mo or W, the gap in r²SCAN is typically 0 to 15% below the measured edge of absorption, by our tests."], "caution": "Some of these results are doubtful; see the notes after them.", "structure": {"cell": {"a": 5.629, "b": 5.666, "c": 9.751, "beta": 125.24}, "sites": [["Sr", "2a", 0, 0.2248, 0], ["La", "2a", 0.4856, 0.2854, 0.4982], ["Mg", "2a", 0.2448, 0.248, 0.7501], ["Ta", "2a", 0.7448, 0.247, 0.2497], ["O", "2a", 0.0004, 0.4804, 0.7882], ["O", "2a", 0.068, 0.0427, 0.2914], ["O", "2a", 0.4407, 0.4652, 0.2169], ["O", "2a", 0.5013, 0.0345, 0.7092], ["O", "2a", 0.5651, 0.2691, 0.0067], ["O", "2a", 0.9074, 0.2355, 0.4943]], "relaxed_in": "r²SCAN", "starting_structure": "a calculated one from the Materials Project"}, "values": {"host_band_gap_eV": 5.8, "stable_charges": [3, 2, 1, 0, -1], "further_charges_may_be_stable": true, "transition_levels": [{"charges": "+3/+2", "above_valence_band_eV": 0.93, "below_conduction_band_eV": 4.87}, {"charges": "+2/+1", "above_valence_band_eV": 1.5, "below_conduction_band_eV": 4.3}, {"charges": "+1/0", "above_valence_band_eV": 2.5, "below_conduction_band_eV": 3.3}, {"charges": "0/-1", "above_valence_band_eV": 4.43, "below_conduction_band_eV": 1.37}], "formation_energy_with_fermi_level_at_valence_band_top_eV": {"+3": -4.74, "+2": -3.81, "+1": -2.31, "0": 0.2, "-1": 4.63}, "formation_energy_with_fermi_level_in_mid_gap_eV": 0.2, "growth_for_these_energies": {"favours_the_defect": "most", "chemical_potentials_from_elements_at_0_K_eV": {"Co": 0.0, "Mg": -3.72}, "in_equilibrium_with": ["elemental Co", "solid Sr₃MgTa₂O₉ from our own calculations", "solid Co₃O₄ from the Materials Project", "solid La₃TaO₇ from the Materials Project"]}, "unpaired_electrons": {"+3": 2, "+2": 1, "+1": 0, "0": 3, "-1": 2}, "capture_of_a_carrier": {"charge_before": 2, "captures": "electron", "zero_phonon_line_eV": 4.3, "relaxation_energy_eV": 0.69, "mean_phonon_energy_meV": 70, "huang_rhys_factor": null, "classical_barrier_to_nonradiative_capture_eV": null, "emission_peak_if_radiative_eV": 3.61, "emission_width_at_300_K_eV": 0.55}}, "ground_state": {"method": "r²SCAN", "program": "our DFT code", "energy_above_hull_meV_per_atom": 0, "magnetic_order": "none"}, "notes_on_the_results": {"notes": ["Aligned by the mean electrostatic potential, HSE06's valence-band top lies 0.75 eV below r²SCAN's, and its conduction-band bottom 0.41 eV above r²SCAN's, whose gap is 4.65 eV with the supercell's settings. These values leave out spin–orbit coupling, which narrows the ground state's gap by 0.04 eV. Unless it is said below, a deep level stays put while those edges move, so its depth changes by that edge's shift.", "The formation energies and levels are from single points in our DFT code with r²SCAN, at the same k-point, on the structures that VASP relaxed: the perfect cell's and the defect's at charges of +3, +2, +1, 0 and −1. The elements' energies are our DFT code's too, as the chemical potentials are. The structures, the spins, the orbitals that decide which states count and the relaxation that follows a capture are VASP's. So are r²SCAN's own gap and band edges above, and the energy by which the perfect crystal traps a carrier, which therefore compares only roughly with the energies here.", "At a charge of +1, it has 6 O at 1.97 Å, where Mg had 6 O at 2.09 Å. At a charge of 0, with three unpaired electrons and 90% of the atoms' spin on one Co, it has 6 O at 2.08 to 2.12 Å, where Mg had 6 O at 2.09 Å. At a charge of +2, with one unpaired electron and 88% of the atoms' spin on one Co, it has 6 O at 1.92 to 1.95 Å, where Mg had 6 O at 2.09 Å. At a charge of +3, with two unpaired electrons and 75% of the atoms' spin on one Co, it has 6 O at 1.86 to 1.94 Å, where Mg had 6 O at 2.09 Å. At a charge of −1, with two unpaired electrons and 88% of the atoms' spin on one Co, it has 6 O at 2.10 to 2.16 Å, where Mg had 6 O at 2.09 Å.", "At a charge of +2 the defect can capture an electron from the conduction-band bottom, which frees 4.30 eV. The atoms then move, by 1.4 amu^½ Å in mass-weighted distance, and give 0.69 eV to phonons, so the emission peaks at 3.61 eV. Of that relaxation, 0.32 eV is the correction for the cell's size, mostly for the ions' polarisation beyond it. The motion and its forces are only those within the cell. By the forces that set off that motion, the phonons' mean energy is 70 meV. That makes the band 0.52 eV wide at half its height in the cold, and 0.55 eV at 300 K. The classical barrier to capture and the Huang–Rhys factor are too sensitive to the small forces that were left on the initial structure to be given. Any error in HSE06's gap passes into these energies. Stiff modes rule the phonons' mean energy, so a Huang–Rhys factor made from it would be a lower bound. This isn't the light of a transition within Co's own d or f shells, which wasn't calculated. The electron is taken from its band's edge, though by this method it first traps itself in this crystal, by 0.68 eV, which would lower the zero-phonon line by as much. In our tests in GaN, this method's emission peaks were 0.15 to 0.9 eV too low.", "Where Co has a partly filled d or f shell, its levels are less sure, since r²SCAN misplaces such a shell. Much of the conduction-band bottom lies on La, whose 4f levels r²SCAN misplaces, so the defect's levels are less sure than usual.", "O₂ is taken as no richer than at 1000 K and 1 bar, and all else is at 0 K. With the Fermi level less than 2.31 eV above the valence-band top, or less than 1.17 eV below the conduction-band bottom, its energy is below zero, so it would form until it had pushed the Fermi level back."]}, "run_times": {"this_property": ["Our DFT code, r²SCAN single point (20 atoms, 36 k-points): 13 s on 4 vCPUs (Intel Xeon).", "Our DFT code, HSE06 single point with band energies (20 atoms, 24 k-points, bands at 2 k-points): 91 s on 16 vCPUs (AMD EPYC).", "Our DFT code, r²SCAN single point with band energies (20 atoms, 80 k-points, bands at 4 k-points): 25 s on 4 vCPUs (Intel Xeon).", "Our DFT code, r²SCAN DFPT Γ-point phonons, permittivity and Born charges with their ground state (20 atoms, 36 k-points, further k-points of its own for the field's response): 65 s on 16 vCPUs (AMD EPYC).", "pydefect, finite-size charge corrections, 30 runs: 2 to 4 s each on 4 vCPUs, summing to 79 s.", "Our DFT code, r²SCAN single point, 6 runs (80 atoms, 1 k-point): from 34 s (charged cell) to 1.9 min (spin-polarised) on 4 vCPUs (Intel Xeon), summing to 8.4 min.", "Its runs, timed or not, include those on the perfect crystal, and any on an element, but not those behind its hull of competing phases."]}}